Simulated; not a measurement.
{"formula": "YAu2", "space_group": "I4/mmm", "property": "a structure, formation energy and energy above competing phases from up to four learned potentials", "method": {"name": "a look by learned potentials, starting from the crystal as relaxed in r²SCAN", "program": "UPET 0.3.1; MACE 0.3.16; ASE 3.30", "run_in": "the learned potential PET-MAD", "as_run": ["Learned potentials relaxed the crystal again, with its symmetry kept, so the structure and all values here come from their relaxations and not from DFT's. They give no moments and no gap. This is PET-MAD's structure."], "in_general": "Up to four learned potentials, and not DFT, relax the crystal, its elements and its likeliest competing phases: PET-MAD 1.6 and PET-OMATPES, which learned r²SCAN, and PET-OMat and MACE-MPA-0, which learned PBE. The first that suits it gives the values. None has dispersion or tells magnetic orders apart. For nine in ten dense, nonmagnetic crystals, volume was within 1% of r²SCAN's, and energy above competing phases within 25 meV per atom. ASE relaxes each structure, and our own scripts compare their energies. A gas is taken as a solid, with a fixed correction to r²SCAN's gas in the potentials that learned that functional."}, "notes": ["potential | learned from | space group | volume (Å³ per atom) | formation energy (eV per atom) | height above the lowest mixture (meV per atom)", "Fixed settings of the potentials' relaxations of a crystal and its competing phases, unless a run says otherwise: BFGS moves the atoms and the cell together, in steps of up to 0.15 Å, until the forces are under 0.003 eV/Å or ten energies in a row lie within 0.04 meV per atom. It stops after 300 steps, or fewer in a cell of over 20 atoms, and has then settled only if its energy moved by under 2 meV per atom in the last fifth of those steps."], "values": {"volume_in_a_learned_potential_at_its_own_relaxed_structure_in_Å³_per_atom": 21.04, "formation_energy_in_a_learned_potential_at_its_own_relaxed_structures_in_eV_per_atom": -0.911, "energy_above_competing_phases_in_a_learned_potential_at_its_own_relaxed_structures_in_meV_per_atom": -57}, "structure": {"cell": {"a": 3.727, "c": 9.014}, "sites": [["Y", "2a", 0, 0, 0], ["Au", "4e", 0, 0, 0.3347]], "relaxed_in": "r²SCAN", "starting_structure": "a calculated one from the Materials Project"}, "notes_on_the_results": {"notes": ["Learned potentials relaxed the crystal again, with its symmetry kept, so the structure and all values here come from their relaxations and not from DFT's. They give no moments and no gap. This is PET-MAD's structure.", "Relaxed YAu₂: space group I4/mmm, 3 atoms in the primitive cell, 21.04 Å³ per atom, 12.70 g/cm³", "{\"group\": \"I4/mmm\", \"cell\": {\"a\": 3.733, \"c\": 9.059}, \"sites\": [[\"Y\", \"2a\", 0, 0, 0], [\"Au\", \"4e\", 0, 0, 0.3338]]}", "Neighbours: Y has 10 Au (2 at 3.02 and 8 at 3.04 Å). Au has 5 Au (1 at 3.01 and 4 at 3.05 Å) and 5 Y (1 at 3.02 and 4 at 3.04 Å). The shortest Y–Y distance is 3.73 Å.", "PET-MAD | r²SCAN | I4/mmm | 21.04 | −0.911 | −57", "PET-OMATPES | r²SCAN | I4/mmm | 20.87 | −0.933 | −60", "PET-OMat | PBE | I4/mmm | 21.21 | −0.890 | −61", "MACE-MPA-0 | PBE | I4/mmm | 21.53 | −0.863 | −62", "Each potential's energies are on its own scale. It relaxed the elements too, and the listed phases that were likeliest to compete: 4 compounds of other formulas. In PET-MAD the energy above these competing phases is −57 meV per atom, which is the height above the mixture.", "In each potential, the lowest mixture is 52% Y₇Au₁₀ (structure by analogy, space group Cmce) and 48% YAu₃ (from the Materials Project, space group Pmmn), by atoms.", "Relaxing the crystal took 10 steps in PET-MAD, 9 steps in PET-OMATPES (from PET-MAD's result), 8 steps in PET-OMat and 6 steps in MACE-MPA-0."]}, "run_times": {"this_calculation": ["The learned potentials MACE-MPA-0, PET-MAD, PET-OMat and PET-OMATPES, relaxation in each, 9 runs: from 16 s (3 atoms) to 34 s (34 atoms) on 4 vCPUs, summing to 3.9 min."]}}